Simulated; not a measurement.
{"formula": "BaSrAsH", "space_group": "P6_3mc", "property": "effective masses", "method": {"name": "r²SCAN+rVV10 without spin–orbit coupling or phonons, as the bare bands' conductivity masses, averaged over each edge's carriers at 300 K", "program": "The DFT code and BoltzTraP2 26.3.1", "known_error": "In our tests against HSE06 with spin–orbit coupling, r²SCAN's mean masses were 8% off for the electrons of 12 semiconductors and 13% off for the holes of nine, which were mostly too light."}, "notes": ["A carrier's mass is the harmonic mean over directions.", "The distance to the next band is the least at one k-point, among the states within 0.1 eV of the edge.", "Coordinates of k are in the reciprocal axes of the conventional cell.", "The remaining notes are on the crystal's structure and ground state.", "The gap in r²SCAN+rVV10 is typically 20 to 30% too narrow, by our tests."], "values": {"electron_mass_mₑ": 1.8, "electron_masses_by_direction_mₑ": {"in the ab plane": 1.3, "along c": 4.8}, "electron_density_of_states_mass_mₑ": 6.4, "effective_density_of_conduction_states_at_300_K_per_cm3": 4e+20, "conduction_bottom_at": "near k = (0.38, 0.25, 0)", "distance_to_the_next_conduction_band_eV": 0.0, "hole_mass_mₑ": 2.3, "hole_masses_by_direction_mₑ": {"in the ab plane": 2.2, "along c": 2.3}, "hole_density_of_states_mass_mₑ": 7.6, "effective_density_of_valence_states_at_300_K_per_cm3": 5.3e+20, "valence_top_at": "near k = (0.13, 0.13, 0)", "distance_to_the_next_valence_band_eV": 0.01}, "structure": {"cell": {"a": 5.133, "c": 10.468}, "sites": [["Ba", "2b", "1/3", "2/3", 0], ["Sr", "2a", 0, 0, 0.234], ["As", "2b", "1/3", "2/3", 0.6791], ["H", "2a", 0, 0, 0.4739]], "relaxed_in": "r²SCAN+rVV10", "starting_structure": "a calculated one from the Alexandria database"}, "ground_state": {"method": "r²SCAN+rVV10", "program": "dft", "energy_above_hull_meV_per_atom": 74, "magnetic_order": "none"}, "run_times": {"this_property": ["r²SCAN+rVV10 single point with band energies, 2 runs (8 atoms, 75 k-points): 11 s (bands at 2 k-points) and 14 s (bands at 30 k-points) on 4 vCPUs (Intel Xeon).", "r²SCAN+rVV10 single point with band energies, 5 runs (8 atoms, 75 k-points): from 9 s (bands at 246 k-points) to 16 s (bands at 320 k-points) on 16 vCPUs (Intel Xeon), summing to 68 s.", "BoltzTraP2, band interpolation and Boltzmann transport (8 atoms, 6 bands, 520 irreducible k-points): 20 s on 4 vCPUs (Intel Xeon).", "Together these used 21 vCPU-minutes."]}}